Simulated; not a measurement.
{"formula": "BaGdCuTe3", "space_group": "Cmcm", "property": "altermagnetism and spin splitting", "method": {"name": "r²SCAN+rVV10", "program": "dft", "known_error": "Its classing of a given order agreed with a second analysis for all 137 antiferromagnets in our tests, and r²SCAN overstated the largest splitting by 40% in the one metal that we set against photoemission (Yang et al., arXiv:2405.12575)."}, "notes": ["These values belong to the calculated collinear order, which may well not be the real one, and another order would have others.", "A mean splitting is over a k-mesh with points where symmetry allows no splitting, which in our tests made it typically 5% too low, and can hide most of a small one.", "The remaining notes are on the crystal's structure and ground state.", "Without spin–orbit coupling, a narrow gap in r²SCAN+rVV10 of a compound of Sb, Te, Hg or Tl can be too wide as well as too narrow.", "With spin–orbit coupling a gap in r²SCAN+rVV10 is usually too narrow, so it needn't be nearer the real one than the gap without.", "r²SCAN+rVV10 can choose the wrong magnetic order, or give one to a crystal that really has none."], "caution": "Some of these results are doubtful; see the notes after them.", "structure": {"cell": {"a": 4.427, "b": 14.799, "c": 11.428}, "sites": [["Ba", "4c", 0, 0.2513, 0.25], ["Gd", "4a", 0, 0, 0], ["Cu", "4c", 0, 0.5331, 0.25], ["Te", "4c", 0, 0.9306, 0.25], ["Te", "8f", 0, 0.3618, 0.5633]], "relaxed_in": "r²SCAN+rVV10", "starting_structure": "a calculated one from the Materials Project"}, "values": {"is_altermagnet": true, "largest_spin_moment_within_a_sphere_μB": 7.01, "wave_type": "d", "mean_splitting_in_the_top_1_eV_of_filled_states_eV": 0.008, "mean_splitting_in_the_bottom_1_eV_of_empty_states_eV": 0.003, "largest_splitting_in_those_filled_states_eV": 0.077, "is_clearly_below_other_sorts_of_order": false, "best_other_order_less_best_altermagnet_meV_per_magnetic_atom": 0.1}, "ground_state": {"method": "r²SCAN+rVV10", "program": "dft", "energy_above_hull_meV_per_atom": 0, "magnetic_order": "antiferromagnetic", "kind_of_order_is_decided_in_this_method": false}, "notes_on_the_results": {"notes": ["In the calculated order, spins are parallel out to 4.43 Å, and opposed in all of the Gd–Gd pairs at 5.71 Å and in all at 7.23 Å. The real crystal's pattern can be another.", "It is an altermagnet, of d-wave type. No translation or inversion takes one spin's atoms to the other's, but a twofold rotation does. So the two spins' bands are split, with a sign that changes across two surfaces through Γ. Of the orders that were searched, the best that isn't an altermagnet lies within 1 meV per Gd of it, which is too close to rank. That compares the best order of each sort on the structure and k-points of the search's rougher runs, and so leaves out what each gains by relaxing. An order that alternates from cell to cell is no altermagnet. For each of the 5 distinct ways to double the cell, the one that is most like this order was also run, with no atom moved from this order's own relaxed structure. The lowest of those, which alternates across the (010) planes, lies within 1 meV per Gd of it, which is too close to rank. The energy that is given for the best other order counts the lowest of the doubled cells too.", "The splittings leave out spin–orbit coupling, and are between each band and the same band of the other spin at its k-point. The largest splitting found in the top 1 eV of the filled states is 0.077 eV, between −0.51 and −0.43 eV from the valence top, at a point near k = (0, 0.25, 0.33). Bands are paired in order of energy, which understates a splitting where they cross. Here k is in the reciprocal axes of the conventional cell.", "The remaining notes are on the crystal's structure and ground state.", "The magnetic order is undecided, since the lowest states are too close to rank with confidence.", "The gap depends on the order: in r²SCAN+rVV10 and on the same k-points, another state, with a net moment of 7.0 μB per formula unit, has a gap that is 0.20 eV narrower."]}, "run_times": {"this_property": ["r²SCAN+rVV10 single point, 6 runs (spin-polarised): from 19 s (12 atoms, 80 k-points) to 63 s (24 atoms, 40 k-points) on 16 vCPUs (AMD EPYC), summing to 4.5 min."]}}